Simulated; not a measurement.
{"formula": "La2Pd5Au12", "space_group": "R-3m", "property": "electric field gradients and quadrupole couplings", "method": {"name": "r²SCAN", "program": "our DFT code", "known_error": "These runs use's own PAW data, which differ from the ground state's."}, "notes": ["The gradients are for atoms at rest. Vzz is the tensor's principal value of largest size. A coupling is the size of eQVzz/h, for the isotope's tabulated quadrupole moment Q (Stone, IAEA, INDC(NDS)-0833, 2021). A site's number counts its element's sites in the structure's order.", "Spin–orbit coupling is left out, which can move the gradients at and beside Au. In our tests it moved some heavy elements' by next to nothing, and Bi's in Bi₂Se₃ by over half."], "caution": "Some of these results are doubtful; see the notes after them.", "structure": {"cell": {"a": 9.497, "c": 13.869}, "sites": [["La", "6c", 0, 0, 0.3167], ["Pd", "6c", 0, 0, 0.1029], ["Pd", "9d", 0.5, 0, 0.5], ["Au", "18f", 0.3005, 0, 0], ["Au", "18h", 0.1653, 0.8347, 0.485]], "relaxed_in": "r²SCAN", "starting_structure": "a calculated one from the Alexandria database"}, "values": {"sites": {"La": {"Vzz_1e21_V_per_m2": 4.04, "asymmetry": 0.0, "isotope": "139La", "quadrupole_coupling_size_MHz": 20.1, "highest_NQR_line_MHz": 4.31}, "Pd1": {"Vzz_1e21_V_per_m2": 8.85, "asymmetry": 0.0, "isotope": "105Pd", "quadrupole_coupling_size_MHz": 141, "highest_NQR_line_MHz": 42.4}, "Pd2": {"Vzz_1e21_V_per_m2": 6.66, "asymmetry": 0.11, "isotope": "105Pd", "quadrupole_coupling_size_MHz": 106, "highest_NQR_line_MHz": 31.8}, "Au1": {"Vzz_1e21_V_per_m2": -19.9, "asymmetry": 0.33, "Vzz_axis": "at 22° to its shortest bond (to Pd)", "isotope": "197Au", "quadrupole_coupling_size_MHz": 263, "highest_NQR_line_MHz": 134}, "Au2": {"Vzz_1e21_V_per_m2": -21.4, "asymmetry": 0.71, "Vzz_axis": "at right angles to c", "isotope": "197Au", "quadrupole_coupling_size_MHz": 283, "highest_NQR_line_MHz": 153}}}, "ground_state": {"method": "r²SCAN", "program": "our DFT code", "energy_above_hull_meV_per_atom": 30, "magnetic_order": "none"}, "notes_on_the_results": {"notes": ["By Löwdin's projections in our DFT code, Au1's d orbitals hold 9.72 electrons, and dxy + dx²−y² − (dxz + dyz)/2 − dz² is +0.02, with z along the axis of Vzz; Au2's d orbitals hold 9.71 electrons, and dxy + dx²−y² − (dxz + dyz)/2 − dz² is +0.02, with z along the axis of Vzz. These counts move charge from anions to cations, so they compare only between sites with like neighbours, and to about 0.03 electron. A positive imbalance makes Vzz more positive, but uneven p orbitals, which aren't counted, often outweigh it.", "The gradient at Pd1 and Pd2 is what is left of large parts that cancel. In our repeats of gradients over 0.3 × 10²¹ V/m² that passed our other checks, our DFT code's and VASP's sizes differed by over a quarter at 3 of 36 sites of Pd.", "The gradient at Au1 and Au2 is less sure than the known error says. Those of linear gold(I) were 11 to 38% too small, and those of square-planar gold(III) up to 1.9 mm/s off, most of all where the measured one is near zero.", "At La, Pd1 and Pd2, a coarser mesh of k-points may change the gradient by up to a quarter, or by 0.04 × 10²¹ V/m² where it is small."]}, "run_times": {"this_property": ["Our DFT code, r²SCAN single point with electric field gradients (19 atoms, 9×9×9 k-mesh): 39 s on 16 vCPUs (Intel Xeon).", "Our DFT code, r²SCAN single point with electric field gradients on a coarser k-mesh as a check (19 atoms, 7×7×7 k-mesh): 86 s on 4 vCPUs (Intel Xeon).", "Our DFT code, r²SCAN single point (19 atoms, 7×7×7 k-mesh): 36 s on 16 vCPUs (Intel Xeon).", "Together these used 26 vCPU-minutes."]}}